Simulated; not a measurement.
{"series": "Films of MgAg2Zn (space group Fm-3m) with diffuse faces", "what_changes": "the face and the current's direction", "about": "These values are gathered from the members' own records, and the series may have further members that aren't given here. A pair of members is compared in the methods that have both. The methods disagree on it if two put it in opposite orders, each by more than any stated margin, and it's otherwise too close to tell if one is within that margin. Signs are counted likewise. A percentage is null where the mean size is within the margin. Agreement between methods doesn't show that they're right.", "quantities": [{"quantity": "the resistivity at 10 nm and 295 K, in µΩ cm", "methods_and_checks": ["Plane-wave PAW DFT, on perfect crystals, each at its functional's own 0 K lattice. Each film or square line is a flawless single crystal at 295 K, with the bulk's bands, and with walls that are assumed to scatter every electron diffusely. Grain boundaries, liners, surface states and confinement are left out, so the narrowest widths only show that model's limit. It's solved in the relaxation-time approximation, in which each state takes the transport time of the nearest patch of the Fermi surface in the bulk's full Boltzmann solution for scattering by phonons. A mean is over 192 evenly spread orientations, as for long grains in series. This model passed its lab check on elemental metals' films. With diffuse faces the main method differed from 16 measured rises in resistivity of thin single-crystal films, of 6 elemental metals and nearly all from one laboratory, by 39% on average (12 too low), where our limit for passing is 50%, and gave about half of the one magnet's. It differed from 12 less certain values by a factor of 1.5 on average. An earlier study of this model missed a stricter limit on more films. Lines are unchecked. No compound has a firm check. The indices count a conventional cell whose a, b and c are 6.42, 6.42 and 6.42 Å."], "members": [{"member": "(001), with the current along [110]", "r²SCAN": 9.31, "PBEsol": 9.32, "RPBE": 10.6, "r²SCAN with spin–orbit coupling": 9.39}, {"member": "(001), with the current at right angles to [110]", "r²SCAN": 9.31, "PBEsol": 9.32, "RPBE": 10.6, "r²SCAN with spin–orbit coupling": 9.39}, {"member": "(110), with the current along [1-10]", "r²SCAN": 8.17, "PBEsol": 8.05, "RPBE": 9.31, "r²SCAN with spin–orbit coupling": 8.33}, {"member": "(110), with the current at right angles to [1-10]", "r²SCAN": 7.93, "PBEsol": 7.91, "RPBE": 9.11, "r²SCAN with spin–orbit coupling": 8.05}, {"member": "(111), with the current along [10-1]", "r²SCAN": 9.46, "PBEsol": 9.34, "RPBE": 10.6, "r²SCAN with spin–orbit coupling": 9.59}, {"member": "(111), with the current at right angles to [10-1]", "r²SCAN": 9.46, "PBEsol": 9.34, "RPBE": 10.6, "r²SCAN with spin–orbit coupling": 9.59}], "agreement": {"margin": 0.09, "all methods": {"on_each_member's_sign": {"agree": 6, "disagree": 0}, "on_each_pair's_order": {"agree": 9, "disagree": 0, "too_close_to_tell": 6}}, "PBEsol against r²SCAN": {"on_each_member's_sign": {"agree": 6, "disagree": 0}, "on_each_pair's_order": {"agree": 9, "disagree": 0, "too_close_to_tell": 6}, "mean_difference": -0.06, "mean_absolute_difference_as_percent_of_the_mean_size": 0.7, "mean_absolute_difference_in_changes_between_members_as_percent_of_their_mean_size": 9.9}, "RPBE against r²SCAN": {"on_each_member's_sign": {"agree": 6, "disagree": 0}, "on_each_pair's_order": {"agree": 9, "disagree": 0, "too_close_to_tell": 6}, "mean_difference": 1.2, "mean_absolute_difference_as_percent_of_the_mean_size": 13.4, "mean_absolute_difference_in_changes_between_members_as_percent_of_their_mean_size": 10.8}, "r²SCAN with spin–orbit coupling against r²SCAN": {"on_each_member's_sign": {"agree": 6, "disagree": 0}, "on_each_pair's_order": {"agree": 13, "disagree": 0, "too_close_to_tell": 2}, "mean_difference": 0.117, "mean_absolute_difference_as_percent_of_the_mean_size": 1.3, "mean_absolute_difference_in_changes_between_members_as_percent_of_their_mean_size": 4.9}}}]}